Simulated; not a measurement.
{"formula": "TaCo2Au", "space_group": "P4/mmm", "property": "magnetocrystalline anisotropy and orbital moments", "method": {"name": "r²SCAN with spin–orbit coupling, in the projected form, by second variation, summed by tetrahedra, without the spins' canting", "program": "dft", "known_error": "On 20 ferromagnetic metals in our tests, given their measured structures and orders, it had the measured easy direction for 16 and the anisotropy constant within a factor of two for 10, but another order can reverse its sign. r²SCAN has no unique form for spins that can tilt. On 60 random magnets with small cells, in the DFT code but with smearing, older PAW data and coarser k-meshes, the spin–orbit part in its multicollinear form, which we trust less, differed from the projected form's by a median of 21%, and had the other sign for 6."}, "notes": ["With so heavy an element, second variation can be a third off a self-consistent result.", "The anisotropy is for 0 K, and includes the dipolar energy. We haven't tested the orbital moments against measurements.", "The remaining notes are on the crystal's structure and ground state.", "r²SCAN puts the magnetic metals Cr, Fe and Co too low in energy beside many of their compounds, so one that has been made can seem unstable, most of all where that element is among its competing phases.", "r²SCAN can give a metal moments that are too large, or that the real one lacks, and can choose the wrong order."], "structure": {"cell": {"a": 4, "c": 3.438}, "sites": [["Ta", "1a", 0, 0, 0], ["Co", "2e", 0, 0.5, 0.5], ["Au", "1c", 0.5, 0.5, 0]], "relaxed_in": "r²SCAN", "starting_structure": "a calculated one from the Alexandria database"}, "values": {"anisotropy_constant_MJ_per_m3": -3.08, "anisotropy_energy_meV_per_magnetic_atom": -0.53, "easy_plane_at_right_angles_to": "c", "direction_is_clear_of_the_k_point_error": true, "orbital_moments_μB": {"spins along c": {"Co": 0.077}, "spins along a": {"Co": 0.063}}}, "ground_state": {"method": "r²SCAN", "program": "dft", "energy_above_hull_meV_per_atom": 107, "magnetic_order": "antiferromagnetic"}, "notes_on_the_results": {"notes": ["In the calculated order, spins are parallel out to 2.83 Å, and opposed in all of the Co–Co pairs at 3.44 Å and in none at 4.00 Å. The real crystal's pattern can be another.", "Spin–orbit coupling is added to the collinear state by second variation. In r²SCAN the spin moments within atomic spheres are Co ±1.42 μB.", "The spins lie in the plane at right angles to c. Along c they cost 0.53 meV per magnetic atom more, so K = −3.08 MJ/m³, to within about 0.14 from the k-points and how they are summed.", "In meV per magnetic atom, the energy along a less that along c is made of −0.46 from spin–orbit coupling in second variation with smearing, −0.05 from removing the smearing and −0.02 from the dipolar fields between the atoms (without a sample's shape). Half the change in each element's spin–orbit energy is Ta +0.01, Co +0.22, Au −0.62. That splits what two elements cause together equally between them, and would add up to the first part if second order were exact.", "Orbital moments are means over a site's atoms, projected on orthogonalised (Löwdin) atomic orbitals, in second variation, and positive where parallel to the atom's spin.", "The dipolar part is summed over the spin density of the run without spin–orbit coupling. It leaves out each atom's field on itself, taking an atom to be all the points that lie nearest to it.", "In its projected form, r²SCAN sees the spin density only along the direction that is being tested, so a tilt of the spins away from that direction has no exchange field. Symmetry lets the spins cant when they lie along some of these directions. The projected form leaves out the energy of that canting, which can exceed the whole anisotropy, and reverse its sign.", "The finest k-mesh has 11,664 points. The directions' energies are summed on it by tetrahedra, which have no smearing but converge more slowly with the k-mesh. The density, the spin and orbital moments and the elements' shares have a Gaussian smearing of 0.1 eV. The PAW data and the cutoff, of 561 eV, are the defaults of the DFT code."]}, "run_times": {"this_property": ["r²SCAN single point (8 atoms, 432 k-points, spin-polarised): 91 s on 4 vCPUs (Intel Xeon).", "NumPy and SciPy, dipolar sum over the spin density: 9 s on 4 vCPUs (Intel Xeon).", "r²SCAN single point with force-theorem magnetic anisotropy, continued from the converged state, 2 runs (8 atoms, 432 k-points, spin-polarised): 16 min (3,456-point k-mesh for the non-self-consistent bands) and 31 min (11,664-point k-mesh for the non-self-consistent bands) on 4 vCPUs (Intel Xeon).", "Together these used 3.2 vCPU-hours."]}}